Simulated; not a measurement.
{"formula": "Bi2FeSbO8", "space_group": "Cmmm", "property": "magnetic moments under pressure", "method": {"name": "r²SCAN+U (U = 2.5 eV on Fe), from cells of slightly less and more volume with the shape and atoms relaxed, at 0 K", "program": "dft", "known_error": "In our tests of r²SCAN on three strongly magnetic metals, the net moment's fall with pressure was within 12% of the measured one in two of them, but three times too small in YFe₂, and in 29 crystals whose d ln m/d ln V was 1 or more, another meta-GGA found no magnetic order in half, and typically differed by a factor of two in the rest."}, "notes": ["The values leave out spin–orbit coupling.", "The remaining notes are on the crystal's structure and ground state.", "r²SCAN+U can choose the wrong magnetic order, or give one to a crystal that really has none."], "caution": "The crystal's structure or ground state is in some doubt; see the notes after the results.", "values": {"log_moment_slope_with_log_volume": 0.08, "hydrostatic_bulk_modulus_GPa": 162}, "structure": {"cell": {"a": 6.853, "b": 6.957, "c": 6.632}, "sites": [["Bi", "4k", 0, 0, 0.2449], ["Fe", "2b", 0.5, 0, 0], ["Sb", "2c", 0.5, 0, 0.5], ["O", "4g", 0.2152, 0, 0], ["O", "4h", 0.21, 0, 0.5], ["O", "8n", 0, 0.32, 0.261]], "relaxed_in": "r²SCAN+U (U = 2.5 eV on Fe)", "starting_structure": "a calculated one from the Alexandria database"}, "ground_state": {"method": "r²SCAN+U", "program": "dft", "energy_above_hull_meV_per_atom": 124, "magnetic_order": "ferromagnetic", "kind_of_order_is_decided_in_this_method": false}, "notes_on_the_results": {"notes": ["With 2% less and more volume (steps of 0.02 in ln V), and the shape and atoms relaxed, in the same magnetic order, the pressure changes by +3.41 and −3.09 GPa, which is a bulk modulus of 162 GPa. Each 1% of volume changes a by 0.35%, b by 0.42% and c by 0.22%.", "The integral of the spin density's size, which is 0.42 μB per atom, changes by −0.17% when squeezed and by +0.17% when stretched, so d ln m/d ln V is 0.08. The net moment changes by −0.013 and +0.012 μB per formula unit.", "The remaining notes are on the crystal's structure and ground state.", "The magnetic order is undecided, since the lowest states are too close to rank with confidence.", "The crystal comes out as a metal with its U, which suits insulators: a U favours moments, and an order of charges or orbitals that would open a gap can be missed."]}, "run_times": {"this_property": ["r²SCAN+U relaxation in a fixed cell, 6 runs (12 atoms, 576 k-points, spin-polarised): from 27 s (4 steps) to 40 s (5 steps) on 16 vCPUs (AMD EPYC), summing to 3.4 min."]}}